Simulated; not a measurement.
{"formula": "CaSnI", "space_group": "R-3m", "property": "band gap", "method": {"name": "HSE06, without phonons or spin–orbit coupling, but for the values that name the coupling", "program": "dft", "known_error": "In our tests on 27 semiconductors to which it gave under 1 eV, HSE06 missed the measured gap by 0.2 eV on average."}, "notes": ["The change that spin–orbit coupling makes to the gap is from HSE06 made self-consistent with it.", "In our tests on 16 gaps under 4 eV, HSE06 with the coupling was 0.2 eV narrower than measured on average, and it can be 1 eV narrower in an ionic crystal.", "Coordinates of k are in the reciprocal axes of the conventional cell."], "structure": {"cell": {"a": 4.453, "c": 36.762}, "sites": [["Ca", "6c", 0, 0, 0.0717], ["Sn", "6c", 0, 0, 0.3509], ["I", "6c", 0, 0, 0.2136]], "relaxed_in": "r²SCAN+rVV10", "starting_structure": "a calculated one from the Alexandria database"}, "values": {"band_gap_eV": 0.94, "gap_type": "indirect", "valence_top_at": "zone-boundary point k = (0, 0, 1.5)", "conduction_bottom_at": "zone-boundary point k = (0.5, 0, 0.5)", "least_direct_gap_eV": 1.35, "least_direct_gap_at": "zone-boundary point k = (0, 0, 1.5)", "band_gap_with_spin_orbit_eV": 0.84, "least_direct_gap_with_spin_orbit_eV": 1.22}, "ground_state": {"method": "r²SCAN+rVV10", "program": "dft", "energy_above_hull_meV_per_atom": 41, "band_gap_eV": 0.77, "band_gap_with_spin_orbit_eV": 0.69, "magnetic_order": "none"}, "run_times": {"this_property": ["HSE06 single point with band energies, 2 runs (6 atoms): 7 s (25 k-points, bands at 3 k-points) and 37 s (100 k-points, bands at 4 k-points) on 16 vCPUs.", "HSE06+SOC single point with band energies (6 atoms, 25 k-points, bands at 3 k-points): 2.4 min on 16 vCPUs (Intel Xeon).", "Together these used 49 vCPU-minutes."]}}